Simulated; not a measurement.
{"formula": "Ag(HF2)F2", "space_group": "Cmcm", "property": "effective masses", "method": {"name": "r²SCAN+rVV10 without spin–orbit coupling or phonons, as the bare bands' conductivity masses, averaged over each edge's carriers at 300 K", "program": "The DFT code and BoltzTraP2 26.3.1"}, "notes": ["A carrier's mass is the harmonic mean over directions.", "The distance to the next band is the least at one k-point, among the states within 0.1 eV of the edge.", "Spin–orbit coupling splits a degenerate valence top, and can make the holes' density-of-states mass lighter.", "Values are capped at 50 mₑ. A heavier mass is only rough, and the interpolation's noise can make it far too light.", "Coordinates of k are in the reciprocal axes of the conventional cell.", "The remaining notes are on the crystal's structure and ground state.", "In our tests on oxides and fluorides of Cu or Ag that is beyond divalent, the gap in r²SCAN+rVV10 was typically 45 to 65% narrower than HSE06's, which may itself be too wide."], "caution": "Some of these results are doubtful; see the notes after them.", "values": {"electron_mass_mₑ": 2.8, "electron_masses_by_direction_mₑ": {"along a": 0.97, "along c": 45, "along b": "over 50"}, "electron_density_of_states_mass_mₑ": 16, "effective_density_of_conduction_states_at_300_K_per_cm3": 1.5e+21, "conduction_bottom_at": "near k = (0.49, 0, 0.41)", "distance_to_the_next_conduction_band_eV": 0.0, "hole_mass_mₑ": 3.3, "hole_masses_by_direction_mₑ": {"along c": 1.6, "along a": 3.8, "along b": "over 50"}, "hole_density_of_states_mass_mₑ": 12, "effective_density_of_valence_states_at_300_K_per_cm3": 1e+21, "valence_top_at": "zone-boundary point k = (0.5, 0.5, 0.5)", "distance_to_the_next_valence_band_eV": 0.0}, "structure": {"cell": {"a": 5.06, "b": 11.479, "c": 4.921}, "sites": [["Ag", "4c", 0, 0.1845, 0.25], ["H", "4c", 0, 0.5715, 0.25], ["F", "8g", 0.2249, 0.5609, 0.25], ["F", "8g", 0.2438, 0.8041, 0.25]], "relaxed_in": "r²SCAN+rVV10", "starting_structure": "a calculated one from the Alexandria database"}, "ground_state": {"method": "r²SCAN+rVV10", "program": "dft", "energy_above_hull_meV_per_atom": 48, "magnetic_order": "none"}, "notes_on_the_results": {"notes": ["The conduction band comes within 0.02 eV of its bottom at the zone-boundary point k = (0.5, 0.5, 0.5) too.", "Electrons, whose edge lies at a point near k = (0.49, 0, 0.41): 0.97 mₑ along a, 44.6 along c and 86 along b, with a harmonic mean of 2.82. Their band comes within 0.02 eV of that edge at the zone-boundary point k = (0.5, 0.5, 0.5), where the gap counts as direct. Their density-of-states mass, with all bands and valleys, is 15.5 mₑ. At the edge's own wavevector, the next band lies 0.02 eV higher. Among the states within 0.1 eV of the edge, that vertical distance falls to zero.", "Holes, whose edge lies at the zone-boundary point k = (0.5, 0.5, 0.5): 1.57 mₑ along c, 3.80 along a and 2000 along b, with a harmonic mean of 3.33. Their density-of-states mass, with all bands and valleys, is 12.0 mₑ. Two bands meet at the edge, to within 5 meV.", "The gap of these bands, 1.41 eV, is well under HSE06's with spin–orbit coupling, 2.99, so their edges may be other states than the real ones, or have other shapes.", "The remaining notes are on the crystal's structure and ground state.", "The crystal's relaxation began in space group C2/c with 12 atoms in the primitive cell, and ended within 0.03 Å of the higher symmetry of space group Cmcm."], "on_the_method": {"known_error": "We have no test on bands as narrow as its holes', whose masses depend strongly on the functional, and whose real carriers often hop as small polarons."}}, "run_times": {"this_property": ["r²SCAN+rVV10 single point with band energies, 5 runs (12 atoms, 64 k-points): from 8 s (bands at 109 k-points) to 11 s (bands at 320 k-points) on 16 vCPUs (Intel Xeon), summing to 48 s.", "r²SCAN+rVV10 single point with band energies (12 atoms, 64 k-points, bands at 2 k-points): 10 s on 4 vCPUs (Intel Xeon).", "BoltzTraP2, band interpolation and Boltzmann transport (12 atoms, 6 bands, 626 irreducible k-points): 12 s on 4 vCPUs (AMD EPYC).", "Together these used 14 vCPU-minutes."]}}